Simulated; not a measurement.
{"formula": "La2Cu4ZnAl3", "space_group": "P-4m2", "property": "optical response and colour of a metal", "method": {"name": "r²SCAN", "program": "dft", "known_error": "In our tests on 21 metals, its reflectance near 633 nm missed the measured one by 4 percentage points in the median, but by 19 to 28 in copper, TiN and AuAl₂, and in an earlier test by 38 in VN."}, "notes": ["The spectrum is that of independent particles, without local fields or spin–orbit coupling. The free electrons' damping isn't calculated, but taken as 0.1 eV. The transitions between bands are smeared by 0.1 eV, and their lifetimes, which would smooth peaks and dips, are left out.", "A reflectance is a flat surface's at normal incidence, and the colour is that of its mirror reflection in daylight. They and ε are means over polarisations. The film is free-standing and has that mean ε, and the sunlight is AM1.5G. The sphere is far smaller than the wavelength, and a value for a range is a mean over photon energy. The dip is the lowest clear local minimum from 390 to 750 nm, and its place is only rough.", "r²SCAN puts the filled d bands of Cu too high, so any transitions from them begin too low, in a true metal by some tenths of an eV. r²SCAN misplaces the f levels of La, so the transitions from or to them are unreliable.", "The lowest plasmon is taken as the first energy at which ε₁ rises through zero with an ε₂ under 2, or under 5 if that zero is sharp. The strongest peak of energy loss can lie far higher. Over 8 eV ε₁ often grazes zero, so the plasmon can be many eV wide, and another zero could have counted. Its energy hasn't been tested against measurement."], "values": {"unscreened_plasma_energy_of_free_electrons_eV": 4.32, "least_unscreened_plasma_energy_over_polarisations_eV": 3.67, "polarisation_of_plasmon_and_onset": "across c", "lowest_plasmon_eV": 12.87, "interband_onset_eV": null, "reflectance_percent": {"450 nm": 53, "550 nm": 51, "633 nm": 59, "650 nm": 62}, "permittivity_at_633_nm": {"ε1": -6.4, "ε2": 11}, "dip_in_reflectance": {"wavelength_nm": 520, "reflectance_percent": 49}, "interband_ε2": {"0.5 eV": 84, "0.75 eV": 51, "1 eV": 34, "1.25 eV": 26, "1.5 eV": 18, "2 eV": 10, "3 eV": 8.5, "5 eV": 8.3}, "plasmonic_quality_−ε1/ε2_at_633_nm": 0.61, "colour_CIELAB": {"L*": 78, "a*": 5, "b*": 0, "C*": 5}, "sunlight_absorbed_by_an_opaque_piece_percent": 35, "daylight_through_a_10_nm_film_percent": 34, "width_of_hyperbolic_range_eV": 0.0, "absorption_of_a_small_sphere_in_water_um2_per_um3": {"400 to 700 nm": 24, "700 to 1350 nm": 5.1}, "mean_interband_ε2_from_800_to_2500_nm": 39}, "structure": {"cell": {"a": 4.365, "c": 9.763}, "sites": [["La", "2g", 0, 0.5, 0.2448], ["Cu", "1a", 0, 0, 0], ["Cu", "1b", 0.5, 0.5, 0], ["Cu", "2g", 0, 0.5, 0.6246], ["Zn", "1c", 0.5, 0.5, 0.5], ["Al", "1d", 0, 0, 0.5], ["Al", "2g", 0, 0.5, 0.8764]], "relaxed_in": "r²SCAN", "starting_structure": "a calculated one from the Alexandria database"}, "ground_state": {"method": "r²SCAN", "program": "dft", "energy_above_hull_meV_per_atom": 57, "magnetic_order": "none"}, "notes_on_the_results": {"notes": ["The free electrons' plasma energy is 4.32 eV (4.6 across c and 3.7 along c). The plasmon is given for light polarised across c, where the crystal conducts best. That polarisation's ε₁ first rises through zero at 3.48 eV, but with an ε₂ of 5.5 that is too damped to count as a plasmon. The lowest zero that is sharp, or has little loss, is the plasmon at 12.87 eV.", "Up to 8 eV, the mean ε₂ of the transitions between bands has a local peak of 10 at 4.2 eV. For light polarised across c, the ε₂ of the transitions between bands is already over 1 at 0.3 eV, the lowest energy that is looked at, so no onset is given. A clear window, in which it stays under 1 just above the plasmon, is looked for only where the plasmon lies under 5 eV.", "At 633 nm, by axis, ε is −4.1 + 11i across c and −11 + 8.9i along c. Depending on the polarisation, it reflects 53% across c and 71% along c, a contrast of 18 points.", "Between 0.5 and 5 eV, a small sphere of it in water absorbs with its most prominent peak at 3.36 eV, where its cross-section for each volume is 53 μm² per μm³ and ε is −1.4 + 5.6i for the polarisation that absorbs most. The sphere's plasmon needs ε₁ near −3.5 and a small ε₂.", "From 4.12 eV to 4.30 eV, ε₁ is negative for one polarisation and positive for another, and that is the widest of several such stretches. But to count as hyperbolic it has to be larger in size than ε₂ in both, and no such range is 0.05 eV wide. Within that stretch it comes nearest at 4.23 eV, where ε is 0.70 + 11i across c and −0.61 + 8.7i along c."]}, "run_times": {"this_property": ["r²SCAN single point with independent-particle optics (10 atoms, 294 k-points, 147-point k-mesh for the optics, 142 bands, k·p interpolation between the k-points): 51 s on 4 vCPUs (AMD EPYC)."]}}